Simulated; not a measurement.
{"formula": "ZnO", "space_group": "P6_3mc", "property": "point defect", "of": {"defect": "Sn on Zn's site"}, "method": {"name": "r²SCAN supercell at one k-point, searched from several starting structures in PBEsol, relaxed in VASP, given its energies by single points in our DFT code, corrected for its size, and set against HSE06's band edges, with VASP's changes of energy in a larger supercell of 140 atoms", "program": "VASP 6.6.1 for the supercells' structures, with our DFT code for their energies, our DFT code for the band edges and the permittivity, and pydefect 0.10.1 for the correction", "known_error": "This sort of defect wasn't checked systematically, but donors' levels deeper than 0.1 eV were 0.4 eV from measured ones on average, and anion vacancies' 0.6 eV; formation energies were 0.5 eV off for Schottky and Frenkel pairs, nearly all in halides, and a like calculation of neutral oxygen vacancies was 0.8 eV off; those tests had no larger supercell. All those tests but the oxygen vacancies' had VASP's energies for the supercells, and not our DFT code's. The cells weren't relaxed again in our DFT code, which would usually change the energies only slightly."}, "notes": ["Charges from +2 to 0 were calculated, in a supercell of 72 atoms whose images lie 9.7 Å apart. There, at one mean-value k-point, away from Γ, VASP relaxed eight defect structures with PBEsol, and then, with r²SCAN, the best at each charge that the defect held. A relaxation stops, often at its first step in the second functional, once it is predicted to gain under 4 meV more in the first or 8 meV in the second, and that gain is counted. One that runs out of steps may have up to 50 meV left. The size correction (after Kumagai and Oba) uses a static permittivity of 8.8 to 9.7 by axis.", "The remaining notes are on the crystal's structure and ground state.", "The gap of an oxide of Zn, Cd, In or tetravalent Sn in r²SCAN is often half the real one."], "caution": "Some of these results are doubtful; see the notes after them.", "values": {"host_band_gap_eV": 2.53, "stable_charges": [2, 1, 0], "further_charges_may_be_stable": true, "transition_levels": [{"charges": "+2/+1", "above_valence_band_eV": 2.4, "below_conduction_band_eV": 0.13, "kind": "shallow donor"}, {"charges": "+1/0", "above_valence_band_eV": null, "below_conduction_band_eV": null}], "formation_energy_with_fermi_level_at_valence_band_top_eV": {"+2": -3.25, "+1": -0.85, "0": 1.64}, "formation_energy_with_fermi_level_in_mid_gap_eV": -0.72, "growth_for_these_energies": {"favours_the_defect": "most", "chemical_potentials_from_elements_at_0_K_eV": {"Sn": 0.0, "Zn": -0.47}, "in_equilibrium_with": ["elemental Sn", "solid SnO₂ from the Materials Project"]}}, "structure": {"cell": {"a": 3.235, "c": 5.212}, "sites": [["Zn", "2b", "1/3", "2/3", 0], ["O", "2b", "1/3", "2/3", 0.3795]], "relaxed_in": "r²SCAN", "starting_structure": "a measured one from the Crystallography Open Database"}, "ground_state": {"method": "r²SCAN", "program": "our DFT code", "energy_above_hull_meV_per_atom": 0, "magnetic_order": "none"}, "notes_on_the_results": {"notes": ["Aligned by the mean electrostatic potential, HSE06's valence-band top lies 0.92 eV below r²SCAN's, and its conduction-band bottom 0.38 eV above r²SCAN's, whose gap is 1.23 eV with the supercell's settings. Unless it is said below, a deep level stays put while those edges move, so its depth changes by that edge's shift.", "The formation energies and levels are from single points in our DFT code with r²SCAN, at the same k-point, on the structures that VASP relaxed: the perfect cell's and the defect's at charges of +2, +1 and 0. The elements' energies are our DFT code's too, as the chemical potentials are. The structures, the spins, the orbitals that decide which states count, the band masses and the changes in the larger supercell are VASP's. So are r²SCAN's own gap and band edges above.", "With r²SCAN, VASP also relaxed the states that are stable or nearly so in a larger supercell, of 140 atoms whose images lie 12.4 Å apart, and corrected them likewise. That changed their energies by −0.06 eV at +2 and −0.02 eV at +1. The results include those changes, while the structures and any other state's energy are the first cell's. Counting from the valence-band top, the first cell alone gave (+2/+1) shallow, about 0.13 eV from the conduction-band bottom by a hydrogen-like model; (+1/0) shallow, about 0.034 eV from the conduction-band bottom by a hydrogen-like model. Not all of that is settled.", "The level (+2/+1) is shallow: no deeper state of its electron was found by a search that began in PBEsol, and a hydrogen-like model with a calculated band mass of 0.2 free-electron masses binds it by roughly 0.13 eV. The level (+1/0) is shallow: no deeper state of its electron was found by a search that began in PBEsol, and a hydrogen-like model with a calculated band mass of 0.2 free-electron masses binds it by roughly 0.034 eV. It isn't clear whether one of its orbitals shifts with a band edge from r²SCAN to HSE06, which leaves its donor level and its acceptor level unsettled.", "At a charge of +2, it has 4 O at 1.97 Å, where Zn had 4 O at 1.97 Å.", "No run was made at a negative charge, since the search stops where PBEsol shows no level of the defect's own for more electrons, so such a state isn't ruled out.", "These numbers aren't settled, and are only for information. Counted from the valence-band top, the runs put the level (+1/0) at 2.49 eV.", "O₂ is taken as no richer than at 1000 K and 1 bar, and all else is at 0 K. With the Fermi level less than 1.62 eV above the valence-band top its energy is below zero, so it would form until it had pushed the Fermi level back.", "Only the nearest neighbours are listed, so longer bonds may be left out. HSE06 often makes so wide a gap too narrow, by a few tenths of an eV or, in the widest, by over 2 eV, so levels may lie further from one edge or both than is given, and one just inside the true gap may be missed. The edges' error also passes into the formation energies of charged states, and of those with a shallow or localised carrier."]}, "run_times": {"this_property": ["Our DFT code, r²SCAN single point, 5 runs: from 4 s (4 atoms, 245 k-points) to 49 s (72 atoms, 1 k-point, spin-polarised, charged cell) on 4 vCPUs (Intel Xeon), summing to 1.9 min.", "Our DFT code, HSE06 single point with band energies (4 atoms, 405 k-points, bands at 1 k-point): 16 s on 16 vCPUs (AMD EPYC).", "Our DFT code, r²SCAN single point with band energies (4 atoms, 486 k-points, bands at 4 k-points): 6 s on 4 vCPUs (Intel Xeon Platinum 8488C).", "Our DFT code, r²SCAN DFPT Γ-point phonons, permittivity and Born charges with their ground state (4 atoms, 600 k-points, 600-point k-mesh for the density and further k-points of its own for the field's response): 44 s on 4 vCPUs (Intel Xeon).", "pydefect, finite-size charge corrections, 7 runs: 2 s each on 4 vCPUs (AMD EPYC), summing to 14 s.", "Its runs, timed or not, include those on the perfect crystal, and any on an element, but not those behind its hull of competing phases."]}}